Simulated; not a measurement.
{"film": "amorphous MgSiO₃", "gas": "H₂", "bond": "Si–O", "reaction": "Si–O + H₂ → Si–H + H–O", "method": "Plane-wave PAW DFT in VASP 6.6.1, at Γ, in fixed periodic cells with one molecule and no spin. The learned potential PET-MAD, with D3(BJ), proposed paths from each bond's roomiest sides, chose the bonds that DFT repeats, and chose the optimiser's steps. r²SCAN+rVV10 converged every minimum and saddle on its own forces at 400 eV, and relaxed down both sides of each saddle. Vibrations, and the energies that an outcome or a doubt quotes, are also at those settings. The other energies are single points at those structures, at 600 eV and with harder PAW datasets for most non-metals, in r²SCAN+rVV10, r²SCAN, rev-vdW-DF2 and PBE0-D3(BJ), of which the last three may prefer other structures. The top and the products were also tried as a triplet and with opposed spins, in r²SCAN+rVV10.", "cells": "The film is modelled by 5 periodic cells, with no surface, which were chosen from 8 for a low energy and a wide gap. They were quenched from the melt, with springs to keep hot anions from pairing: 5 by the learned potential NEP89, under 1 GPa, at a median of about 9 K/ps. The learned potential PET-MAD-S 1.6 then annealed each briefly and kept whichever of 210 or more local disturbances lowered it, and r²SCAN+rVV10 relaxed it to zero stress. This record uses 3 of them, with their atoms relaxed again in VASP.", "atoms_in_a_cell": {"Mg": 22, "O": 66, "Si": 22}, "check_against_measurements": "These reactions missed our check against the literature, which is thin, and covers only H₂O and H₂ at Si–O, Ge–O, Si–Si and Si–N. With zero-point energies, r²SCAN+rVV10's lowest energies of reaction were 0.5 to 1.6 eV under four measured enthalpies, in silica, a sodium silicate and amorphous silicon, with one sign right. That mean error of 1.1 eV, or 530% of their size, misses both our first mark of 35% and the looser 0.3 eV that replaced it. Looking afterwards, we found each measured value between our lowest and typical ones, so these quickly made cells' most strained bonds are probably weaker than those that such measurements see. Only two of three measured orders were right, as H₂ came out harder to free from silicon than from its nitride. Two barriers met their mark of 25% on average, which says little: H₂'s release from silicon was 36% too high, and SiO₂'s typical barrier for H₂O matched a value that a model only extrapolates from the growth of cracks.", "known_errors": "In 14 such reactions of small molecules, all four functionals put the top too low against CCSD(T), by 0.16 to 0.23 eV on average (12 to 18%). So their agreement doesn't bound the error, and a rate may be 10³ to 10⁴ times too high at 25 °C, though tunnelling would raise the true one. Their energies of reaction were 0.03 to 0.05 eV off (4 to 8%). At 26 bonds in films, none of them a sulphide or selenide, our second DFT code agreed in r²SCAN+rVV10 to about 0.01 eV (1 to 2%). So did a 2×2×2 mesh, but for In₂O₃ and silicon's Si–Si, where it was 0.05 to 0.08 eV higher (3 to 13%). The search can miss the molecule's lowest pose near a bond, which leaves a barrier too low. The rest is by the learned potential. In a cell twice as wide, tops moved by 0.05 eV on average (3%) and products by 0.08 eV (13%), mostly down. The choice of random bonds leaves a typical value unsure by about 0.2 eV (11% of a top, and 27% of an energy of reaction), and a lowest value depends on these cells' few most strained bonds. The search is less sure in a film with a metal. In three of six such cases, twice the effort found a top or products 0.3 to 0.4 eV lower (about half the lowest values' mean size). It moved medians by up to 0.4 eV (45% of their mean size) for H₂O, and by up to 1.9 eV (160%) for HBr in Al₂O₃, so a large molecule's typical values in a dense film mean little.", "definitions": "The molecule H–Y splits across one of the film's bonds M–X, to give M–Y and X–H. Here M is Si, X is O, and Y is the molecule's other H. In a silicate X may have no second Si, so that the reaction there cuts no bridge between two Si. Energies over the free gas include the strain of making room in a cell of fixed volume, which a surface would spare, and which can outweigh the bonds' own energies in a dense film or for a large molecule. The molecule reacts alone, inside the film. A second molecule, a surface, a charge or a radical can lower the barrier greatly. Other reactions, as where H goes to an atom that isn't bonded to M, weren't searched, and may be easier or end lower. These products too may lie lower once they have moved further apart. The top is the path's highest saddle, and the barrier counts from the lowest minimum found before it, which is usually the intact molecule near the bond or bound to M. Its way through the film to that minimum isn't included, and may be the slower step. The potential also proposed other forms of the molecule and of the products near the path's two ends, and the ways between those and the path weren't followed. The energy of reaction is that of the products' lowest form found. Where the film relaxed lower once the gas was taken away, energies count from that. Rates are for one bond, by harmonic transition-state theory, with no tunnelling or back reaction. Only the molecule, M, X and X's own H vibrate, none more softly than 60 cm⁻¹. A prefactor goes with the barrier as given, and so holds the zero-point term. The rate at 1 bar is the rate once there times the chance that a molecule is there, in equilibrium with an ideal gas, and free energies have each gas at 1 bar. The film needn't last at these temperatures.", "search": "The cells have 264 such bonds. The potential searched 24 at random, and 24 more whose tops or products were their cell's lowest in a quicker look at the rest. At the random ones it found a saddle at 23 and products that didn't last at 1. Those counts aren't DFT's. At each bond with a barrier the potential then tried eight more poses of the intact molecule, and any in which the film had moved far or settled was passed over. DFT relaxed the lowest if it looked likely to add at least 0.08 eV and a tenth to the barrier, beyond any lasting change of the film at the path's start. ", "summary_eV": {"the lowest top over the free gas": {"r²SCAN+rVV10": 1.6, "r²SCAN": 1.72, "rev-vdW-DF2": 1.56, "PBE0-D3(BJ)": 1.51}, "the barrier at the bond with the lowest top": {"r²SCAN+rVV10": 1.69, "r²SCAN": 1.7, "rev-vdW-DF2": 1.61, "PBE0-D3(BJ)": 1.64}, "the lowest energy of reaction": {"r²SCAN+rVV10": 0.35, "r²SCAN": 0.46, "rev-vdW-DF2": 0.21, "PBE0-D3(BJ)": 0.28}, "a typical top over the free gas": {"r²SCAN+rVV10": 2.5, "r²SCAN": 2.62, "rev-vdW-DF2": 2.52, "PBE0-D3(BJ)": 2.43, "note": "It's over 3 bonds. A doubt at one of them: The path's stretches weren't all joined by saddles' own descents, so it may have a further hump. A doubt at one of them: The path's own end is only 0.12 eV under its top, so the way on to the products' lowest form may pass higher."}, "a typical barrier": {"r²SCAN+rVV10": 2.06, "r²SCAN": 2.07, "rev-vdW-DF2": 1.98, "PBE0-D3(BJ)": 2.05, "note": "It's over 3 bonds. A doubt at one of them: The path's stretches weren't all joined by saddles' own descents, so it may have a further hump. A doubt at one of them: The path's own end is only 0.12 eV under its top, so the way on to the products' lowest form may pass higher."}, "a typical energy of reaction": {"r²SCAN+rVV10": 1.73, "r²SCAN": 1.84, "rev-vdW-DF2": 1.78, "PBE0-D3(BJ)": 1.59, "note": "It's over 3 bonds."}}, "methods_agree_on": {"the sign of the lowest energy of reaction": true, "the sign of a typical energy of reaction": true, "the order of the bonds' tops": true, "the order of their energies of reaction": false}, "bonds": [{"cell": 1, "atoms_M_and_X": [94, 25], "chosen_for": "being typical", "outcome": "The path has 3 saddles. The molecule rests on another atom than M, and the barrier includes its move from there, where it may split more easily. With the rest of the film held, the reacting atoms have no unstable vibration at the top, so their softest stands in for it, and any rate is rougher.", "over_the_free_gas_and_the_bare_film_eV": {"before the top": {"r²SCAN+rVV10": 0.38, "r²SCAN": 0.48, "rev-vdW-DF2": 0.48, "PBE0-D3(BJ)": 0.3}, "top": {"r²SCAN+rVV10": 2.47, "r²SCAN": 2.6, "rev-vdW-DF2": 2.43, "PBE0-D3(BJ)": 2.38}, "products": {"r²SCAN+rVV10": 1.82, "r²SCAN": 1.95, "rev-vdW-DF2": 1.85, "PBE0-D3(BJ)": 1.72}}, "barrier_eV": {"r²SCAN+rVV10": 2.09, "r²SCAN": 2.12, "rev-vdW-DF2": 1.95, "PBE0-D3(BJ)": 2.07}, "r²SCAN+rVV10": {"zero-point_energies_to_add_eV": {"before the top": 0.19, "top": 0.18, "products": 0.24}, "each_step's_start,_saddle_and_end_over_the_path's_start,_at_the_search's_settings,_eV": [[0.0, 0.23, 0.13], [-0.23, 1.87, 1.54], [1.53, 1.71, 1.25]], "bare_film": {"M's_neighbours_Å": "O 1.61, O 1.63, O 1.64, O 1.65", "X's_neighbours_Å": "Si 1.63, Mg 1.93, Mg 1.98", "angles_at_X_from_M_degrees": [117, 125], "distances_Å": {"M–X": 1.63}, "Bader_charges": {"M": 3.22, "X": -1.64}, "gap_at_Γ_eV": {"r²SCAN+rVV10": 4.46, "PBE0-D3(BJ)": 6.43}}, "before the top": {"distances_Å": {"M–X": 1.64, "M–Y": 3.19, "Y–H": 0.75, "X–H": 2.01}, "Bader_charges": {"M": 3.22, "X": -1.63, "Y": -0.04, "H": 0.01}, "Y's_neighbours_Å": "H 0.75, Mg 2.08", "gap_at_Γ_eV": {"r²SCAN+rVV10": 4.5, "PBE0-D3(BJ)": 6.46}}, "top": {"distances_Å": {"M–X": 1.75, "M–Y": 2.17, "Y–H": 1.62, "X–H": 0.99}, "Bader_charges": {"M": 3.18, "X": -1.54, "Y": -0.7, "H": 0.64}, "other_bonds_changed": {"made": {"Mg–O": 3, "Mg–H(Y)": 1}, "parted": {"Mg–O": 1}}, "gap_at_Γ_eV": {"r²SCAN+rVV10": 3.71, "PBE0-D3(BJ)": 5.4}}, "products": {"distances_Å": {"M–X": 2.62, "M–Y": 1.52, "Y–H": 2.89, "X–H": 0.97}, "Bader_charges": {"M": 3.11, "X": -1.44, "Y": -0.74, "H": 0.61}, "Y's_neighbours_Å": "Si 1.52, Mg 2.21", "other_bonds_changed": {"made": {"Mg–O": 6}, "parted": {"Mg–O": 6}}, "gap_at_Γ_eV": {"r²SCAN+rVV10": 4.64, "PBE0-D3(BJ)": 6.57}}, "atoms_about_M_at_the_top_Å": "Si(M) 0.00 0.00 0.00; O 0.77 0.82 1.09; O -1.49 -0.67 0.25; O 0.80 -1.41 -0.39; O(X) -0.07 0.48 -1.68; H(Y) -1.12 1.84 -0.25; H(H) -0.82 1.12 -1.68; Mg -0.64 -2.67 0.60; Mg -0.01 -1.49 -2.52; O 2.80 0.66 -1.51; Mg 1.36 1.50 -2.61; O -2.26 1.29 2.46; Mg -1.97 2.79 1.13; O 1.18 3.22 -1.73; O 0.14 3.86 1.05; O -1.53 -0.82 -3.60; Mg -0.50 3.87 -1.05; O -1.08 1.95 -3.89; O -2.30 3.90 -0.53; Si -1.83 0.60 -4.33", "rates": {"25 °C": {"log10_prefactor_per_s": 13.0, "log10_rate_once_there_per_s": -22.3, "log10_rate_at_1_bar_per_s": -37.1, "its_range_over_the_methods": [-39.4, -35.7], "free_energy_of_reaction_eV": 2.36}, "400 °C": {"log10_prefactor_per_s": 12.9, "log10_rate_once_there_per_s": -2.7, "log10_rate_at_1_bar_per_s": -12.9, "its_range_over_the_methods": [-13.9, -12.2], "free_energy_of_reaction_eV": 2.84}, "900 °C": {"log10_prefactor_per_s": 12.8, "log10_rate_once_there_per_s": 3.8, "log10_rate_at_1_bar_per_s": -4.6, "its_range_over_the_methods": [-5.2, -4.3], "free_energy_of_reaction_eV": 3.47}}}, "doubts": ["Some of these results are doubtful; see the notes after them."], "notes_on_the_results": {"doubts": ["The path's stretches weren't all joined by saddles' own descents, so it may have a further hump."]}}, {"cell": 1, "atoms_M_and_X": [94, 48], "chosen_for": "a low top", "outcome": "The path has 2 saddles. The barrier counts from another minimum of the molecule's, which lies 0.19 eV under the path's start. With the rest of the film held, the reacting atoms have no unstable vibration at the top, so their softest stands in for it, and any rate is rougher.", "over_the_free_gas_and_the_bare_film_eV": {"before the top": {"r²SCAN+rVV10": -0.09, "r²SCAN": 0.02, "rev-vdW-DF2": -0.05, "PBE0-D3(BJ)": -0.13}, "top": {"r²SCAN+rVV10": 1.6, "r²SCAN": 1.72, "rev-vdW-DF2": 1.56, "PBE0-D3(BJ)": 1.51}, "products": {"r²SCAN+rVV10": 1.09, "r²SCAN": 1.2, "rev-vdW-DF2": 1.14, "PBE0-D3(BJ)": 0.98}}, "barrier_eV": {"r²SCAN+rVV10": 1.69, "r²SCAN": 1.7, "rev-vdW-DF2": 1.61, "PBE0-D3(BJ)": 1.64}, "r²SCAN+rVV10": {"zero-point_energies_to_add_eV": {"before the top": 0.11, "top": 0.23, "products": 0.24}, "each_step's_start,_saddle_and_end_over_the_path's_start,_at_the_search's_settings,_eV": [[0.0, 1.44, 1.37], [1.37, 1.48, 1.0]], "bare_film": {"M's_neighbours_Å": "O 1.61, O 1.63, O 1.64, O 1.65", "X's_neighbours_Å": "Si 1.65, Mg 2.04, Mg 2.11", "angles_at_X_from_M_degrees": [93, 113], "distances_Å": {"M–X": 1.65}, "Bader_charges": {"M": 3.22, "X": -1.64}, "gap_at_Γ_eV": {"r²SCAN+rVV10": 4.46, "PBE0-D3(BJ)": 6.43}}, "before the top": {"distances_Å": {"M–X": 1.65, "M–Y": 2.97, "Y–H": 0.75, "X–H": 2.98}, "Bader_charges": {"M": 3.22, "X": -1.64, "Y": 0.01, "H": -0.03}, "Y's_neighbours_Å": "H 0.75", "gap_at_Γ_eV": {"r²SCAN+rVV10": 4.65, "PBE0-D3(BJ)": 6.6}}, "top": {"distances_Å": {"M–X": 1.89, "M–Y": 1.61, "Y–H": 1.88, "X–H": 0.97}, "Bader_charges": {"M": 3.16, "X": -1.47, "Y": -0.73, "H": 0.62}, "other_bonds_changed": {"made": {"Mg–O": 3, "Mg–H(Y)": 1}, "parted": {"Mg–O(X)": 1, "Mg–O": 1}}, "gap_at_Γ_eV": {"r²SCAN+rVV10": 4.0, "PBE0-D3(BJ)": 5.79}}, "products": {"distances_Å": {"M–X": 2.93, "M–Y": 1.51, "Y–H": 2.14, "X–H": 0.96}, "Bader_charges": {"M": 3.11, "X": -1.42, "Y": -0.72, "H": 0.6}, "Y's_neighbours_Å": "Si 1.51", "other_bonds_changed": {"made": {"Mg–O": 2, "Mg–O(X)": 1}, "parted": {"Mg–O(X)": 1, "Mg–O": 1}}, "gap_at_Γ_eV": {"r²SCAN+rVV10": 4.44, "PBE0-D3(BJ)": 6.4}}, "atoms_about_M_at_the_top_Å": "Si(M) 0.00 0.00 0.00; H(Y) 1.59 -0.29 -0.01; O -0.02 1.47 0.70; O 0.05 0.05 -1.68; O -1.64 -0.50 0.05; O(X) 0.22 -1.30 1.35; H(H) 1.17 -1.49 1.38; Mg -1.34 -2.49 0.66; Mg 2.68 -1.06 -1.49; O 2.69 0.84 -1.89; O -2.01 -1.81 2.52; Mg -0.47 -1.27 3.81; O 3.02 -3.81 1.05", "rates": {"25 °C": {"log10_prefactor_per_s": 10.2, "log10_rate_once_there_per_s": -18.3, "log10_rate_at_1_bar_per_s": -23.4, "its_range_over_the_methods": [-25.5, -22.0], "free_energy_of_reaction_eV": 1.62}, "400 °C": {"log10_prefactor_per_s": 11.1, "log10_rate_once_there_per_s": -1.6, "log10_rate_at_1_bar_per_s": -6.8, "its_range_over_the_methods": [-7.8, -6.2], "free_energy_of_reaction_eV": 2.09}, "900 °C": {"log10_prefactor_per_s": 11.2, "log10_rate_once_there_per_s": 4.0, "log10_rate_at_1_bar_per_s": -1.2, "its_range_over_the_methods": [-1.8, -0.9], "free_energy_of_reaction_eV": 2.7}}}}, {"cell": 1, "atoms_M_and_X": [108, 37], "chosen_for": "a low top", "outcome": "The path has one saddle. The molecule rests on another atom than M, and the barrier includes its move from there, where it may split more easily. M and X stay bonded in the products.", "over_the_free_gas_and_the_bare_film_eV": {"before the top": {"r²SCAN+rVV10": -0.14, "r²SCAN": -0.03, "rev-vdW-DF2": -0.08, "PBE0-D3(BJ)": -0.16}, "top": {"r²SCAN+rVV10": 1.65, "r²SCAN": 1.78, "rev-vdW-DF2": 1.63, "PBE0-D3(BJ)": 1.56}, "products": {"r²SCAN+rVV10": 1.26, "r²SCAN": 1.38, "rev-vdW-DF2": 1.2, "PBE0-D3(BJ)": 1.17}}, "barrier_eV": {"r²SCAN+rVV10": 1.79, "r²SCAN": 1.81, "rev-vdW-DF2": 1.71, "PBE0-D3(BJ)": 1.72}, "r²SCAN+rVV10": {"zero-point_energies_to_add_eV": {"before the top": 0.13, "top": 0.1, "products": 0.25}, "top's_imaginary_wavenumber_with_the_rest_of_the_film_held_per_cm": 538, "bare_film": {"M's_neighbours_Å": "O 1.56, O 1.61, O 1.64, O 1.67", "X's_neighbours_Å": "Si 1.56, Mg 1.88", "angles_at_X_from_M_degrees": [144], "distances_Å": {"M–X": 1.56}, "Bader_charges": {"M": 3.24, "X": -1.6}, "gap_at_Γ_eV": {"r²SCAN+rVV10": 4.46, "PBE0-D3(BJ)": 6.43}}, "before the top": {"distances_Å": {"M–X": 1.56, "M–Y": 3.7, "Y–H": 0.75, "X–H": 2.79}, "Bader_charges": {"M": 3.24, "X": -1.6, "Y": -0.04, "H": 0.03}, "Y's_neighbours_Å": "H 0.75, Mg 2.21", "gap_at_Γ_eV": {"r²SCAN+rVV10": 4.62, "PBE0-D3(BJ)": 6.56}}, "top": {"distances_Å": {"M–X": 1.66, "M–Y": 2.06, "Y–H": 1.34, "X–H": 1.05}, "Bader_charges": {"M": 3.2, "X": -1.52, "Y": -0.6, "H": 0.58}, "gap_at_Γ_eV": {"r²SCAN+rVV10": 3.45, "PBE0-D3(BJ)": 5.02}}, "products": {"distances_Å": {"M–X": 1.72, "M–Y": 1.56, "Y–H": 1.98, "X–H": 0.97}, "Bader_charges": {"M": 3.17, "X": -1.46, "Y": -0.7, "H": 0.63}, "Y's_neighbours_Å": "Si 1.56", "gap_at_Γ_eV": {"r²SCAN+rVV10": 4.03, "PBE0-D3(BJ)": 5.78}}, "atoms_about_M_at_the_top_Å": "Si(M) 0.00 0.00 0.00; O -0.25 0.30 1.55; O -0.99 0.66 -1.12; O(X) 0.84 -1.42 -0.22; O 1.24 1.10 -0.40; H(H) -0.09 -1.92 -0.22; H(Y) -1.36 -1.54 -0.05; Si -1.99 0.19 -2.27; Mg 2.15 -2.64 0.67; O -1.68 -1.33 -2.79; O 3.30 -0.33 -1.19; O -3.63 -1.04 1.04; O 0.65 -4.13 0.31; Si -4.12 -0.94 -0.47; O 2.36 -3.39 -1.33", "rates": {"25 °C": {"log10_prefactor_per_s": 13.0, "log10_rate_once_there_per_s": -17.2, "log10_rate_at_1_bar_per_s": -21.9, "its_range_over_the_methods": [-24.2, -20.4], "free_energy_of_reaction_eV": 1.81}, "400 °C": {"log10_prefactor_per_s": 12.5, "log10_rate_once_there_per_s": -0.8, "log10_rate_at_1_bar_per_s": -6.0, "its_range_over_the_methods": [-7.1, -5.4], "free_energy_of_reaction_eV": 2.29}, "900 °C": {"log10_prefactor_per_s": 12.3, "log10_rate_once_there_per_s": 4.6, "log10_rate_at_1_bar_per_s": -0.6, "its_range_over_the_methods": [-1.2, -0.2], "free_energy_of_reaction_eV": 2.93}}}}, {"cell": 2, "atoms_M_and_X": [90, 46], "chosen_for": "being typical", "outcome": "The path has one saddle.", "over_the_free_gas_and_the_bare_film_eV": {"before the top": {"r²SCAN+rVV10": -0.08, "r²SCAN": 0.03, "rev-vdW-DF2": -0.03, "PBE0-D3(BJ)": -0.12}, "top": {"r²SCAN+rVV10": 2.46, "r²SCAN": 2.56, "rev-vdW-DF2": 2.41, "PBE0-D3(BJ)": 2.43}, "products": {"r²SCAN+rVV10": 1.6, "r²SCAN": 1.72, "rev-vdW-DF2": 1.55, "PBE0-D3(BJ)": 1.51}}, "barrier_eV": {"r²SCAN+rVV10": 2.54, "r²SCAN": 2.54, "rev-vdW-DF2": 2.44, "PBE0-D3(BJ)": 2.55}, "r²SCAN+rVV10": {"zero-point_energies_to_add_eV": {"before the top": 0.11, "top": 0.16, "products": 0.28}, "top's_imaginary_wavenumber_with_the_rest_of_the_film_held_per_cm": 542, "bare_film": {"M's_neighbours_Å": "O 1.59, O 1.63, O 1.63, O 1.68", "X's_neighbours_Å": "Si 1.65, Si 1.68, Mg 2.12", "angles_at_X_from_M_degrees": [90, 154], "distances_Å": {"M–X": 1.68}, "Bader_charges": {"M": 3.23, "X": -1.66}, "gap_at_Γ_eV": {"r²SCAN+rVV10": 4.24, "PBE0-D3(BJ)": 6.18}}, "before the top": {"distances_Å": {"M–X": 1.68, "M–Y": 3.5, "Y–H": 0.75, "X–H": 3.85}, "Bader_charges": {"M": 3.23, "X": -1.66, "Y": 0.06, "H": -0.07}, "Y's_neighbours_Å": "H 0.75", "gap_at_Γ_eV": {"r²SCAN+rVV10": 4.38, "PBE0-D3(BJ)": 6.32}}, "top": {"distances_Å": {"M–X": 2.45, "M–Y": 1.7, "Y–H": 0.85, "X–H": 1.46}, "Bader_charges": {"M": 3.18, "X": -1.55, "Y": -0.32, "H": 0.25}, "gap_at_Γ_eV": {"r²SCAN+rVV10": 4.33, "PBE0-D3(BJ)": 6.27}}, "products": {"distances_Å": {"M–X": 2.64, "M–Y": 1.47, "Y–H": 2.42, "X–H": 0.98}, "Bader_charges": {"M": 3.1, "X": -1.51, "Y": -0.67, "H": 0.66}, "Y's_neighbours_Å": "Si 1.47", "other_bonds_changed": {"made": {"Mg–O": 1}}, "gap_at_Γ_eV": {"r²SCAN+rVV10": 4.34, "PBE0-D3(BJ)": 6.28}}, "atoms_about_M_at_the_top_Å": "Si(M) 0.00 0.00 0.00; O -0.62 -0.21 1.43; O 0.98 -1.12 -0.60; O 0.62 1.44 -0.36; H(Y) -1.10 -0.92 -0.90; H(H) -1.47 -0.15 -0.94; O(X) -1.94 1.23 -0.88; Mg -0.67 2.66 -1.27; Si -3.24 1.04 -1.80; O -2.13 2.98 1.40; O -3.24 -0.50 -2.37; O -2.93 2.05 -3.04; O -4.58 1.33 -0.98", "rates": {"25 °C": {"log10_prefactor_per_s": 11.3, "log10_rate_once_there_per_s": -31.5, "log10_rate_at_1_bar_per_s": -36.7, "its_range_over_the_methods": [-38.5, -35.9], "free_energy_of_reaction_eV": 2.18}, "400 °C": {"log10_prefactor_per_s": 11.6, "log10_rate_once_there_per_s": -7.4, "log10_rate_at_1_bar_per_s": -12.6, "its_range_over_the_methods": [-13.4, -12.2], "free_energy_of_reaction_eV": 2.68}, "900 °C": {"log10_prefactor_per_s": 11.5, "log10_rate_once_there_per_s": 0.6, "log10_rate_at_1_bar_per_s": -4.4, "its_range_over_the_methods": [-4.9, -4.2], "free_energy_of_reaction_eV": 3.36}}}}, {"cell": 2, "atoms_M_and_X": [97, 56], "chosen_for": "low products", "outcome": "The path has one saddle. The barrier counts from another minimum of the molecule's, which lies 0.74 eV under the path's start.", "over_the_free_gas_and_the_bare_film_eV": {"before the top": {"r²SCAN+rVV10": -0.15, "r²SCAN": -0.04, "rev-vdW-DF2": -0.12, "PBE0-D3(BJ)": -0.18}, "top": {"r²SCAN+rVV10": 2.56, "r²SCAN": 2.67, "rev-vdW-DF2": 2.39, "PBE0-D3(BJ)": 2.52}, "products": {"r²SCAN+rVV10": 0.35, "r²SCAN": 0.46, "rev-vdW-DF2": 0.21, "PBE0-D3(BJ)": 0.28}}, "barrier_eV": {"r²SCAN+rVV10": 2.71, "r²SCAN": 2.72, "rev-vdW-DF2": 2.51, "PBE0-D3(BJ)": 2.7}, "r²SCAN+rVV10": {"zero-point_energies_to_add_eV": {"before the top": 0.07, "top": 0.12, "products": 0.25}, "top's_imaginary_wavenumber_with_the_rest_of_the_film_held_per_cm": 1035, "bare_film": {"M's_neighbours_Å": "O 1.56, O 1.62, O 1.67, O 1.70", "X's_neighbours_Å": "Si 1.62, Mg 1.91, Mg 2.13", "angles_at_X_from_M_degrees": [91, 170], "distances_Å": {"M–X": 1.62}, "Bader_charges": {"M": 3.21, "X": -1.64}, "gap_at_Γ_eV": {"r²SCAN+rVV10": 4.24, "PBE0-D3(BJ)": 6.18}}, "before the top": {"distances_Å": {"M–X": 1.61, "M–Y": 3.23, "Y–H": 0.75, "X–H": 3.18}, "Bader_charges": {"M": 3.21, "X": -1.64, "Y": 0.02, "H": -0.03}, "Y's_neighbours_Å": "H 0.75", "gap_at_Γ_eV": {"r²SCAN+rVV10": 4.39, "PBE0-D3(BJ)": 6.31}}, "top": {"distances_Å": {"M–X": 1.92, "M–Y": 1.7, "Y–H": 1.07, "X–H": 1.16}, "Bader_charges": {"M": 3.16, "X": -1.5, "Y": -0.58, "H": 0.46}, "other_bonds_changed": {"made": {"Mg–O(X)": 1}, "parted": {"Mg–O(X)": 1}}, "gap_at_Γ_eV": {"r²SCAN+rVV10": 3.85, "PBE0-D3(BJ)": 5.61}}, "products": {"distances_Å": {"M–X": 3.18, "M–Y": 1.49, "Y–H": 2.58, "X–H": 0.97}, "Bader_charges": {"M": 3.11, "X": -1.43, "Y": -0.75, "H": 0.61}, "Y's_neighbours_Å": "Si 1.49, Mg 2.08", "other_bonds_changed": {"made": {"Mg–O(X)": 1}, "parted": {"Mg–O": 2, "Mg–O(X)": 1}}, "gap_at_Γ_eV": {"r²SCAN+rVV10": 4.53, "PBE0-D3(BJ)": 6.47}}, "atoms_about_M_at_the_top_Å": "Si(M) 0.00 0.00 0.00; O 0.86 1.20 -0.55; O 0.02 -0.60 1.57; H(Y) -1.25 1.02 0.56; O 0.59 -1.39 -0.84; H(H) -1.56 0.76 -0.43; O(X) -1.52 -0.13 -1.17; Mg -0.45 -1.21 -2.54; Mg -1.82 -1.17 2.02; Mg -0.39 1.19 2.73; O -0.80 2.92 1.80; Mg -3.48 -0.35 -0.65; O -2.23 0.45 2.89; O -2.87 2.78 0.03; Si -1.68 3.71 0.71; O -3.39 -2.24 -1.43", "rates": {"25 °C": {"log10_prefactor_per_s": 10.8, "log10_rate_once_there_per_s": -35.0, "log10_rate_at_1_bar_per_s": -37.7, "its_range_over_the_methods": [-39.7, -34.9], "free_energy_of_reaction_eV": 0.89}, "400 °C": {"log10_prefactor_per_s": 10.7, "log10_rate_once_there_per_s": -9.5, "log10_rate_at_1_bar_per_s": -13.1, "its_range_over_the_methods": [-14.0, -11.8], "free_energy_of_reaction_eV": 1.36}, "900 °C": {"log10_prefactor_per_s": 10.6, "log10_rate_once_there_per_s": -1.0, "log10_rate_at_1_bar_per_s": -4.7, "its_range_over_the_methods": [-5.2, -4.0], "free_energy_of_reaction_eV": 1.98}}}}, {"cell": 3, "atoms_M_and_X": [105, 44], "chosen_for": "being typical", "outcome": "The path has one saddle. With the rest of the film held, the reacting atoms have no unstable vibration at the top, so their softest stands in for it, and any rate is rougher. The products' lowest form is 0.72 eV under the path's own end.", "over_the_free_gas_and_the_bare_film_eV": {"before the top": {"r²SCAN+rVV10": 1.04, "r²SCAN": 1.14, "rev-vdW-DF2": 1.16, "PBE0-D3(BJ)": 0.94}, "top": {"r²SCAN+rVV10": 2.59, "r²SCAN": 2.69, "rev-vdW-DF2": 2.72, "PBE0-D3(BJ)": 2.48}, "products": {"r²SCAN+rVV10": 1.77, "r²SCAN": 1.86, "rev-vdW-DF2": 1.92, "PBE0-D3(BJ)": 1.55}}, "barrier_eV": {"r²SCAN+rVV10": 1.55, "r²SCAN": 1.54, "rev-vdW-DF2": 1.55, "PBE0-D3(BJ)": 1.54}, "r²SCAN+rVV10": {"zero-point_energies_to_add_eV": {"before the top": 0.23, "top": 0.17, "products": 0.27}, "bare_film": {"M's_neighbours_Å": "O 1.57, O 1.60, O 1.65, O 1.73", "X's_neighbours_Å": "Si 1.62, Si 1.73, Mg 2.06", "angles_at_X_from_M_degrees": [94, 158], "distances_Å": {"M–X": 1.73}, "Bader_charges": {"M": 3.22, "X": -1.67}, "gap_at_Γ_eV": {"r²SCAN+rVV10": 4.24, "PBE0-D3(BJ)": 6.2}}, "before the top": {"distances_Å": {"M–X": 1.73, "M–Y": 2.36, "Y–H": 0.74, "X–H": 2.38}, "Bader_charges": {"M": 3.21, "X": -1.66, "Y": 0.02, "H": -0.06}, "Y's_neighbours_Å": "H 0.74", "gap_at_Γ_eV": {"r²SCAN+rVV10": 4.31, "PBE0-D3(BJ)": 6.28}}, "top": {"distances_Å": {"M–X": 3.06, "M–Y": 1.69, "Y–H": 0.84, "X–H": 1.46}, "Bader_charges": {"M": 3.14, "X": -1.55, "Y": -0.37, "H": 0.28}, "other_bonds_changed": {"made": {"Mg–O": 2}, "parted": {"Mg–O": 3}}, "gap_at_Γ_eV": {"r²SCAN+rVV10": 4.33, "PBE0-D3(BJ)": 6.3}}, "products": {"distances_Å": {"M–X": 3.68, "M–Y": 1.51, "Y–H": 3.39, "X–H": 0.99}, "Bader_charges": {"M": 3.12, "X": -1.52, "Y": -0.72, "H": 0.69}, "Y's_neighbours_Å": "Si 1.51", "other_bonds_changed": {"made": {"Mg–O": 4, "O–Si": 1}, "parted": {"Mg–O": 5}}, "gap_at_Γ_eV": {"r²SCAN+rVV10": 4.36, "PBE0-D3(BJ)": 6.34}}, "atoms_about_M_at_the_top_Å": "Si(M) 0.00 0.00 0.00; O -1.06 1.12 0.13; O 0.63 -0.44 -1.39; O 0.79 -0.23 1.39; H(Y) -1.04 -1.28 -0.36; H(H) -1.10 -1.49 0.45; O(X) -1.51 -2.00 1.75; O -2.46 0.10 -1.94; Mg 0.02 -1.62 2.69; Mg 1.42 -2.24 -1.71; O 0.53 -3.45 -0.44; O 1.31 -2.78 2.06; O -2.74 0.27 2.72; Si -2.86 -2.60 1.21; Mg -1.23 -3.82 -1.28; O -3.97 -1.37 0.96; O -2.77 -3.43 -0.16; O -3.37 -3.68 2.29", "rates": {"25 °C": {"log10_prefactor_per_s": 13.8, "log10_rate_once_there_per_s": -12.4, "log10_rate_at_1_bar_per_s": -39.1, "its_range_over_the_methods": [-41.1, -37.2], "free_energy_of_reaction_eV": 2.34}, "400 °C": {"log10_prefactor_per_s": 13.5, "log10_rate_once_there_per_s": 1.9, "log10_rate_at_1_bar_per_s": -13.6, "its_range_over_the_methods": [-14.5, -12.8], "free_energy_of_reaction_eV": 2.84}, "900 °C": {"log10_prefactor_per_s": 13.3, "log10_rate_once_there_per_s": 6.7, "log10_rate_at_1_bar_per_s": -5.0, "its_range_over_the_methods": [-5.5, -4.5], "free_energy_of_reaction_eV": 3.51}}}, "doubts": ["Some of these results are doubtful; see the notes after them."], "notes_on_the_results": {"doubts": ["The path's own end is only 0.12 eV under its top, so the way on to the products' lowest form may pass higher."]}}], "run_times": ["r²SCAN+rVV10 relaxation of the film alone, in VASP, 3 runs (110 atoms): 172 to 231 s each on 16 vCPUs (AMD EPYC).", "a search for the reaction's paths with the learned potential PET-MAD and D3(BJ), 3 runs (112 atoms): 4,520 to 5,724 s each on 8 vCPUs (Intel Xeon).", "r²SCAN+rVV10 search for the saddle and its two sides, in VASP, with the learned potential PET-MAD choosing the steps, 6 runs (112 atoms): 1,362 to 6,021 s each on 16 vCPUs (AMD EPYC, Intel Xeon).", "r²SCAN+rVV10 relaxation of the products, in VASP, with the learned potential PET-MAD choosing the steps, 6 runs (112 atoms): 176 to 323 s each on 16 vCPUs (AMD EPYC, Intel Xeon).", "r²SCAN+rVV10 relaxation of the film once the gas is taken out, in VASP, with the learned potential PET-MAD choosing the steps, 6 runs (110 atoms): 200 to 436 s each on 16 vCPUs (AMD EPYC, Intel Xeon).", "a search for the molecule's other poses with the learned potential PET-MAD and D3(BJ), 6 runs (112 atoms): 74 to 129 s each on 4 vCPUs (AMD EPYC, Intel Xeon).", "r²SCAN+rVV10 relaxation of the intact molecule, in VASP, with the learned potential PET-MAD choosing the steps, 2 runs (112 atoms): 101 to 109 s each on 16 vCPUs (AMD EPYC).", "single points in r²SCAN+rVV10, then rev-vdW-DF2, then r²SCAN, then PBE0-D3(BJ), in VASP, 22 runs (2 to 112 atoms): 162 to 1,519 s each on 16 vCPUs (AMD EPYC, Intel Xeon).", "r²SCAN+rVV10 vibrations of the reacting atoms, by finite differences, in VASP, 24 runs (110 to 112 atoms): 563 to 3,504 s each on 16 vCPUs (AMD EPYC, Intel Xeon).", "r²SCAN+rVV10 single points with no spin, opposed spins and as a triplet, in VASP, 12 runs (112 atoms): 511 to 1,712 s each on 16 vCPUs (AMD EPYC, Intel Xeon).", "r²SCAN+rVV10 relaxation and vibrations of the free gas, in VASP (2 atoms): 198 s on 16 vCPUs (AMD EPYC)."]}